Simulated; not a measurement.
{"formula": "GeO2", "space_group": "P4_2/mnm", "property": "point defect", "of": {"defect": "interstitial O"}, "method": {"name": "r²SCAN supercell at one k-point, searched from several starting structures in PBEsol, corrected for its size, and set against HSE06's band edges", "program": "VASP 6.6.1, with our DFT code for the band edges and the permittivity, and pydefect 0.10.1 for the correction", "known_error": "This sort of defect wasn't checked systematically, but donors' levels deeper than 0.1 eV were 0.4 eV from measured ones on average, and anion vacancies' 0.6 eV; formation energies were 0.5 eV off for Schottky and Frenkel pairs, nearly all in halides, and a like calculation of neutral oxygen vacancies was 0.8 eV off."}, "notes": ["Charges from +2 to −2 were calculated, in a supercell of 96 atoms whose images lie 10.5 Å apart. There, at one mean-value k-point, away from Γ, VASP relaxed 20 defect structures with PBEsol, and then, with r²SCAN, the best at each charge that the defect held. A relaxation stops, often at its first step in the second functional, once it is predicted to gain under 4 meV more in the first or 8 meV in the second, and that gain is counted. One that runs out of steps may have up to 50 meV left. The size correction (after Kumagai and Oba) uses a static permittivity of 10.4 to 14.1 by axis.", "Each charge's spin was chosen in PBEsol, at a k-point that splits degenerate levels, so a higher one may be the true one. Only the nearest neighbours are listed, so longer bonds may be left out.", "The remaining notes are on the crystal's structure and ground state.", "The gap in r²SCAN is typically 20 to 30% too narrow, by our tests."], "caution": "Some of these results are doubtful; see the notes after them.", "structure": {"cell": {"a": 4.411, "c": 2.87}, "sites": [["Ge", "2a", 0, 0, 0], ["O", "4f", 0.306, 0.306, 0]], "relaxed_in": "r²SCAN", "starting_structure": "a measured one from the Crystallography Open Database"}, "values": {"stable_charges": null, "transition_levels": null, "formation_energy_with_fermi_level_at_valence_band_top_eV": null, "formation_energy_with_fermi_level_in_mid_gap_eV": null}, "ground_state": {"method": "r²SCAN", "program": "our DFT code", "energy_above_hull_meV_per_atom": 0, "magnetic_order": "none"}, "notes_on_the_results": {"notes": ["The band edges are HSE06's, by our DFT code, 3.7 eV apart. Aligned by the mean electrostatic potential, HSE06's valence-band top lies 0.93 eV below r²SCAN's, and its conduction-band bottom 0.32 eV above r²SCAN's, whose gap is 2.48 eV with the supercell's settings. Unless it is said below, a deep level stays put while those edges move, so its depth changes by that edge's shift.", "The defect's levels aren't settled, since at a charge of −2 a run didn't finish or didn't settle.", "The study goes on without counting those runs of the defect, so none of the numbers below is settled. As the Fermi level rises through the gap, the defect's charge goes from +1 to 0. (+1/0) lies 0.84 eV above the valence-band top and 2.90 eV below the conduction-band bottom.", "At a charge of 0, it has 1 O at 1.47 Å, and one O atom has moved 0.7 Å away from it. At a charge of +1, with one unpaired electron and 63% of the atoms' spin on two O, it has 1 O at 1.38 Å.", "Formation energy, not settled: 5.41 eV with the Fermi level in mid-gap (4.57 eV at the valence-band top and 5.41 eV at the conduction-band bottom), under the conditions of growth that favour the defect most, with a chemical potential, counted from the element at 0 K, of −1.10 eV for O, in equilibrium with O₂ gas at 1000 K and 1 bar. Under the conditions that favour it least, it costs 1.63 eV more.", "At a charge of +1 the defect can capture an electron from the conduction-band bottom, which frees 2.90 eV. Its luminescence isn't settled, since its levels aren't, so these numbers are only for information. The atoms then move, by 2.0 amu^½ Å in mass-weighted distance, and give 1.13 eV to phonons, so the emission peaks at 1.77 eV. Of that relaxation, 0.35 eV is the correction for the cell's size, mostly for the ions' polarisation beyond it. The motion and its forces are only those within the cell. By the forces that set off that motion, the phonons' mean energy is 80 meV, and so the Huang–Rhys factor is 14. That makes the band 0.71 eV wide at half its height in the cold, and 0.74 eV at 300 K. The two states' parabolas cross 0.69 eV up, which is the classical barrier to capture without light. Any error in HSE06's gap passes into these energies.", "At a charge of −2 at least one starting structure didn't settle, or rearranged the whole cell, and is left out."]}, "run_times": {"this_property": ["Our DFT code, r²SCAN single point (6 atoms, 160 k-points): 4 s on 4 vCPUs (AMD EPYC).", "Our DFT code, HSE06 single point (6 atoms, 200 k-points): 10 s on 16 vCPUs (AMD EPYC).", "Our DFT code, r²SCAN single point with band energies (6 atoms, 490 k-points, bands at 4 k-points): 6 s on 4 vCPUs (AMD EPYC).", "Our DFT code, r²SCAN DFPT Γ-point phonons, permittivity and Born charges with their ground state (6 atoms, 250 k-points, 250-point k-mesh for the density and further k-points of its own for the field's response): 24 s on 4 vCPUs (AMD EPYC).", "pydefect, finite-size charge corrections, 18 runs: 2 to 3 s each on 4 vCPUs (AMD EPYC), summing to 44 s.", "Its runs, timed or not, include those on the perfect crystal, and any on an element, but not those behind its hull of competing phases."]}}